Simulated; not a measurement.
{"formula": "Zn4FeSe5", "space_group": "R3m", "property": "relaxed structure and formation energy", "method": {"name": "r²SCAN", "program": "dft", "known_error": "On compounds other than oxides and halides in our tests, it missed measured formation enthalpies by 0.06 eV per atom and volumes by 1.6% on average. Its competing phases and elements may have used any of our builds. Put on one zero, their energies agreed within 0.13 meV per atom in nine of ten, but about one magnetic run in fifty ended in another state."}, "notes": ["A learned potential took the relaxation's first steps, and DFT finished it. No distortion of lower symmetry was looked for, except any that an order of spins or orbitals brings, so the crystal may be unstable against one.", "The hull is built from a list of measured and predicted phases of these elements, in the same method. Most of those were relaxed by a learned potential and then loosely by DFT, which in a few left the potential's cell as it was.", "In our tests the cohesive energies of 22 transition metals missed by 0.4 eV per atom on average, and a compound carries its elements' errors in proportion.", "A label such as Zn1 counts that element's sites, in the structure's order.", "The relaxed crystal is itself among the listed phases, one from the Materials Project.", "Its gap is called direct or indirect in the zone of the magnetic cell, which is 4 times as large as the crystal's primitive cell and folds its bands.", "r²SCAN can choose the wrong magnetic order, or give one to a crystal that really has none."], "caution": "Some of these results are doubtful; see the notes after them.", "values": {"formation_energy_eV_per_atom": -0.733, "energy_above_hull_meV_per_atom": 30, "cohesive_energy_eV_per_atom": 3.05, "band_gap_eV": 0.74, "gap_is_direct": false, "least_direct_gap_eV": 0.75, "density_g_per_cm3": 5.2, "volume_Å3_per_atom": 22.73, "magnetic_order": "antiferromagnetic", "kind_of_order_is_decided_in_this_method": false, "net_moment_μB_per_formula_unit": 0.0, "dimensions_of_bonding": 3, "is_polar": true, "nearest_neighbours_Å": {"Fe–Se": 2.45, "Zn–Se": 2.45}, "neighbours": {"Zn1, Zn2, Zn3 and Zn4": "4 Se at 2.45 to 2.46 Å [ZnSe₄ tetrahedron]", "Fe": "4 Se (3 at 2.45 and 1 at 2.46 Å) [FeSe₄ tetrahedron]", "Se1, Se2 and Se4": "4 Zn at 2.45 to 2.46 Å", "Se3": "3 Fe at 2.45 Å and 1 Zn at 2.46 Å", "Se5": "3 Zn at 2.46 Å and 1 Fe at 2.46 Å"}, "lowest_mixture_of_other_formulas": [{"formula": "ZnSe", "space_group": "F-43m", "share_of_atoms": 0.8, "formation_energy_eV_per_atom": -0.851, "structure_is_from": "the Materials Project"}, {"formula": "FeSe", "space_group": "P4/nmm", "share_of_atoms": 0.2, "formation_energy_eV_per_atom": -0.411, "structure_is_from": "the Materials Project"}], "energy_above_that_mixture_meV_per_atom": 30}, "structure": {"cell": {"a": 4.003, "c": 49.154}, "sites": [["Zn", "3a", 0, 0, 0], ["Zn", "3a", 0, 0, 0.2002], ["Zn", "3a", 0, 0, 0.3999], ["Zn", "3a", 0, 0, 0.6001], ["Fe", "3a", 0, 0, 0.7999], ["Se", "3a", 0, 0, 0.0499], ["Se", "3a", 0, 0, 0.2501], ["Se", "3a", 0, 0, 0.45], ["Se", "3a", 0, 0, 0.65], ["Se", "3a", 0, 0, 0.85]], "relaxed_in": "r²SCAN", "before_relaxation": {"source": "a calculated one from the Alexandria database", "space_group": "R3m", "cell": {"a": 4.041, "c": 49.734}, "sites": [["Zn", "3a", 0, 0, 0], ["Zn", "3a", 0, 0, 0.1997], ["Zn", "3a", 0, 0, 0.4001], ["Zn", "3a", 0, 0, 0.5998], ["Fe", "3a", 0, 0, 0.7997], ["Se", "3a", 0, 0, 0.0499], ["Se", "3a", 0, 0, 0.2496], ["Se", "3a", 0, 0, 0.4502], ["Se", "3a", 0, 0, 0.6498], ["Se", "3a", 0, 0, 0.8491]]}}, "notes_on_the_results": {"notes": ["Through their 4 Se, Zn1 and Zn4 each share corners with 12 Zn (Zn–Se–Zn 109°). Through their 4 Se, Zn2 and Zn3 each share corners with 9 Zn (Zn–Se–Zn 109°) and 3 Fe. Through its 4 Se, Fe shares corners with 6 Zn and 6 Fe (Fe–Se–Fe 109°).", "The formation energy is relative to hcp Zn, ferromagnetic bcc Fe and trigonal Se.", "Another structure of this formula, one built by analogy with a form of Zn₄MnSe₅, in space group Cm, lies 3 meV per atom above the crystal, which counts as a tie, and has nearly the same volume.", "The magnetic order is undecided, since the states that were compared may fill their orbitals differently.", "In its magnetic order, a distortion strains the crystal by up to 0.7% and shifts atoms by up to 0.06 Å, which is averaged out in the structure that is given. Before that averaging, Fe has 4 Se at 2.43 to 2.47 Å.", "Without a U, the gap in r²SCAN of a compound with moments on an open d shell can be several times too narrow."]}, "run_times": {"relaxation_and_ground_state": ["The learned potential PET-OMat, first guess at the structure, which DFT may not use (10 atoms): 10 s on 4 vCPUs (AMD EPYC).", "r²SCAN single point, 2 runs (10 atoms, spin-polarised): 26 s (49 k-points) and 60 s (200 k-points, light settings) on 4 vCPUs.", "r²SCAN single point, 3 runs (spin-polarised): from 47 s (20 atoms, 100 k-points, light settings) to 64 s (10 atoms, 400 k-points) on 16 vCPUs, summing to 2.8 min.", "r²SCAN relaxation (10 atoms, 196 k-points, spin-polarised, 4 steps): 78 s on 16 vCPUs (AMD EPYC).", "r²SCAN single point (10 atoms, 200 k-points, light settings): 15 s on 4 vCPUs (Intel Xeon).", "r²SCAN single point, 6 runs (spin-polarised): from 19 s (20 atoms, 100 k-points, light settings) to 3.4 min (40 atoms, 128 k-points, light settings) on 16 vCPUs (AMD EPYC), summing to 11 min.", "r²SCAN relaxation, 4 runs (spin-polarised): from 20 s (20 atoms, 48 k-points, 5 steps) to 5.2 min (40 atoms, 128 k-points, 2 steps) on 16 vCPUs (AMD EPYC), summing to 9.7 min.", "r²SCAN single point with band energies, 2 runs (40 atoms, 128 k-points, spin-polarised): 3.8 min (bands at 25 k-points) and 4.3 min (bands at 55 k-points) on 16 vCPUs (AMD EPYC).", "Together these used 8.9 vCPU-hours."]}}